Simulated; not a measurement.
{"formula": "La2Pd6Ga", "space_group": "R-3m", "property": "optical response and colour of a metal", "method": {"name": "r²SCAN", "program": "dft", "known_error": "In our tests on 21 metals, its reflectance near 633 nm missed the measured one by 4 percentage points in the median, but by 19 to 28 in copper, TiN and AuAl₂, and in an earlier test by 38 in VN."}, "notes": ["The spectrum is that of independent particles, without local fields or spin–orbit coupling. The free electrons' damping isn't calculated, but taken as 0.1 eV. The transitions between bands are smeared by 0.1 eV, and their lifetimes, which would smooth peaks and dips, are left out.", "A reflectance is a flat surface's at normal incidence, and the colour is that of its mirror reflection in daylight. They and ε are means over polarisations. The film is free-standing and has that mean ε, and the sunlight is AM1.5G. The sphere is far smaller than the wavelength, and a value for a range is a mean over photon energy. The dip is the lowest clear local minimum from 390 to 750 nm, and its place is only rough.", "r²SCAN misplaces the f levels of La, so the transitions from or to them are unreliable.", "The lowest plasmon is taken as the first energy at which ε₁ rises through zero with an ε₂ under 2, or under 5 if that zero is sharp. The strongest peak of energy loss can lie far higher. Over 8 eV ε₁ often grazes zero, so the plasmon can be many eV wide, and another zero could have counted. Its energy hasn't been tested against measurement."], "caution": "The crystal's structure or ground state is in some doubt; see the notes after the results.", "values": {"unscreened_plasma_energy_of_free_electrons_eV": 3.85, "least_unscreened_plasma_energy_over_polarisations_eV": 3.28, "polarisation_of_plasmon_and_onset": "along c", "lowest_plasmon_eV": 9.74, "interband_onset_eV": null, "reflectance_percent": {"450 nm": 51, "550 nm": 52, "633 nm": 48, "650 nm": 47}, "permittivity_at_633_nm": {"ε1": 8.0, "ε2": 18}, "dip_in_reflectance": {"wavelength_nm": 740, "reflectance_percent": 46}, "interband_ε2": {"0.5 eV": 42, "0.75 eV": 24, "1 eV": 18, "1.25 eV": 19, "1.5 eV": 15, "2 eV": 18, "3 eV": 15, "5 eV": 9.7}, "colour_CIELAB": {"L*": 77, "a*": -2, "b*": 0, "C*": 2}, "sunlight_absorbed_by_an_opaque_piece_percent": 47, "daylight_through_a_10_nm_film_percent": 23, "width_of_hyperbolic_range_eV": 0.0, "absorption_of_a_small_sphere_in_water_um2_per_um3": {"400 to 700 nm": 14, "700 to 1350 nm": 6.3}, "mean_interband_ε2_from_800_to_2500_nm": 21}, "structure": {"cell": {"a": 5.818, "c": 17.574}, "sites": [["La", "6c", 0, 0, 0.2647], ["Pd", "18h", 0.1618, 0.8382, 0.5644], ["Ga", "3a", 0, 0, 0]], "relaxed_in": "r²SCAN", "starting_structure": "a guess, made by putting other elements into another crystal's structure, and relaxing or resizing it with learned potentials"}, "ground_state": {"method": "r²SCAN", "program": "dft", "energy_above_hull_meV_per_atom": 0, "magnetic_order": "none"}, "notes_on_the_results": {"notes": ["The free electrons' plasma energy is 3.85 eV (3.3 across c and 4.8 along c). The plasmon is given for light polarised along c, where the crystal conducts best. That polarisation's ε₁ first rises through zero at 1.67 eV, but with an ε₂ of 16 that is too damped to count as a plasmon. The lowest zero that is sharp, or has little loss, is the plasmon at 9.74 eV.", "Up to 8 eV, the mean ε₂ of the transitions between bands has a local peak of 19 at 2.2 eV. For light polarised along c, the ε₂ of the transitions between bands is already over 1 at 0.3 eV, the lowest energy that is looked at, so no onset is given. A clear window, in which it stays under 1 just above the plasmon, is looked for only where the plasmon lies under 5 eV.", "At 633 nm, by axis, ε is 13 + 16i across c and −1.1 + 20i along c. Depending on the polarisation, it reflects 45% across c and 55% along c, a contrast of 9 points by the unrounded values.", "The absorption of a small sphere of it in water has no strong, clear peak between 0.5 and 5 eV, but rises to 54 μm² per μm³ by 5 eV. The sphere's plasmon needs ε₁ near −3.5 and a small ε₂.", "From 1.89 eV to 2.97 eV, ε₁ is negative for one polarisation and positive for another, and that is the widest of several such stretches. But to count as hyperbolic it has to be larger in size than ε₂ in both, and no such range is 0.05 eV wide. Within that stretch it comes nearest at 2.28 eV, where ε is 9.1 + 21i across c and −5.1 + 15i along c.", "The remaining notes are on the crystal's structure and ground state.", "Learned potentials relaxed some other structures of this formula and put them higher, and DFT didn't calculate them, so one may still be lower."]}, "run_times": {"this_property": ["r²SCAN single point with independent-particle optics (9 atoms, 432 k-points, 178 bands, k·p interpolation between the k-points): 2.5 min on 4 vCPUs (AMD EPYC)."]}}